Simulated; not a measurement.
{"step": "SiCl4* → SiCl3* + Cl*", "covered_by": "Cl*, 12 in the cell, or 7.6 a nm²", "face": "IrSi(011)", "about": "Part of a network of reactions for the thermal atomic layer deposition of IrSi on itself. The slab was cut from the crystal at rev-vdW-DF2's lattice (a = 5.556, b = 3.295, c = 6.265 Å), and is 7.4 Å thick, with its lowest 50% of atoms held and Si outermost. In rev-vdW-DF2 it had the lowest surface energy, by only 1 to 3%, of 38 endings of 9 low-index faces that aren't polar, each in its smallest cell, at chemical potentials midway between those of the film's equilibria with its two neighbouring solids. In rev-vdW-DF2's tests of this slab with Cl, CO and an adatom, a finer k-mesh than the energies' moved an energy of adsorption by up to 0.03 eV (1.6%), and more held layers by 0.07 eV (4.1%), where the percentages are of those energies' mean size.", "method": "Plane-wave PAW DFT in our DFT code. rev-vdW-DF2 made the structures and vibrations, from starts that learned potentials proposed, and r²SCAN+rVV10, optB88-vdW and RPBE are single points on those structures. optB88-vdW is close kin to rev-vdW-DF2, so their agreement shows little. RPBE has no dispersion, so it binds large fragments too weakly, to the slab and to each other. A star marks what is adsorbed. Energies are electronic, with no zero-point energy unless they say so. PET-MAD ran with D3 dispersion. The slab is Ir48Si48, with its lowest 48 atoms held, in a cell of 1.57 nm² by 25 Å, with a dipole correction. Its k-mesh is 2×2 shifted for structures and 2×2 shifted for energies, which are extrapolated from a Gaussian smearing of 0.2 eV. Each energy had a search for lower electronic states. rev-vdW-DF2's also tested for a magnet, and the other methods have spin only where it found one. In a bond or a structure the slab's atoms are marked (s) and the layer's (l), and z is from the slab's highest atom under the layer alone. Atoms count as bonded within 1.22 times the sum of their covalent radii plus 0.1 Å, and hollows of different stacking aren't told apart. Wavenumbers are with the slab held still, so by the reduced mass the stretch of a bond to one of its atoms is too low, by up to about half where that atom is much the lighter. The layer is held still too, so the stretch of a heavy atom's bond to one of its light atoms can be several times too low. The layer's copies are spectators, and whatever the equation names is added to them. Every structure has that same count, which stay whole on the slab but are arranged anew, and its energy is taken against the layer alone, as its own search arranged it, which needn't be the lowest way. What is added can squeeze the spectators into the rest of a small cell, which can cost more than on a wide face at this coverage. Only a metal atom that is added, bare or in a complex, may bond to spectators, and not if one of its ligands is their like. Any other bond to one counts as another species, and so as another step. Whether such a layer would form, or last at a process's temperature, isn't tested here. Each reactant and product is at its lowest found, in a cell of its own with the whole layer. But SiCl4* was sought by landing the free molecule, so a lower form may lie behind a barrier. A path may pass through such a form, and the values still count from the given one.", "the_layer_alone_in_rev-vdW-DF2": {"copies_by_their_bonds": {"Cl to 1 Si": 8, "Cl to 2 Ir": 4}}, "search": "The learned potential PET-MAD began 18 scans and 40 guesses with the bonds half made, tried tops in 112 further arrangements of the spectators, and refined the lowest. DFT tried 2 of its lowest paths, and a lower one may exist. Moves between sites, of the spectators too, are taken to be faster than the step.", "known_errors": ["Against 15 barriers of small molecules on Ru, Rh, Ir and NiAl, derived from measurements (three are those of functionals that match molecular beams, one of them RPBE), the mean absolute error was 0.41 eV (46% of the mean size) in rev-vdW-DF2, 0.50 (55%) in r²SCAN+rVV10, 0.35 (39%) in optB88-vdW and 0.16 (18%) in RPBE. On average rev-vdW-DF2 put the 7 from the gas 0.56 eV (77%) too low, the 5 splittings on the surface 0.29 eV (31%) too low and the 3 recombinations 0.28 eV (22%) too high. In rev-vdW-DF2, 29 differences between them of over 0.2 eV (0.87 on average) were 58% off, and 86% had the right sign. So rev-vdW-DF2 missed our pass mark (0.2 eV and 25%, with differences under 50% off and 85% right in sign). RPBE met it. Trends between faces are barely tested. No measured case had a halogen, a precursor or a large ligand, or was on Mo or a silicide.", "That check is of clean faces. Among spectators only two values were checked, water's binding among O on Ru and CO's barrier to burning among O on Rh (with 0.44 of a layer, against the measured 0.5), and the mean absolute error was 0.18 eV (20% of the mean size) in rev-vdW-DF2, 0.33 (37%) in r²SCAN+rVV10, 0.18 (21%) in optB88-vdW and 0.27 (30%) in RPBE. These are too few for a pass.", "A lower arrangement may exist. A fragment that is no step's reactant has seldom had such a start.", "Of 161 random states and tops on covered faces, a search twice as long from another seed found one lower by over 0.1 eV for 29 (18%), by 1.12 eV at most, and only a higher one for 25. It found one for 1 of the 2 that had none.", "In 14 random cases with no spin in the narrower cells, VASP's r²SCAN+rVV10 gave the saddles' heights over their two ends within 0.008 eV of this program's on average (1.0% of their mean size), and 0.04 eV at worst."], "outcome": "The top is a saddle that was converged on DFT's forces, with a negative curvature along its mode. DFT relaxations from its two sides gave the structures before and after it. Those could stop at 0.05 eV/Å, so either may be a shelf and no true minimum.", "top_above_the_reactants_eV": {"covered": {"rev-vdW-DF2": 2.54, "r²SCAN+rVV10": 2.88, "optB88-vdW": 2.59, "RPBE": 3.95, "range": "1.41 eV, 47% of their mean size (0.34 eV without RPBE)"}, "clean": {"rev-vdW-DF2": 0.79, "r²SCAN+rVV10": 0.81, "optB88-vdW": 0.88, "RPBE": 1.1}}, "top_above_the_free_molecule_eV": {"covered": {"rev-vdW-DF2": 2.21, "r²SCAN+rVV10": 2.53, "optB88-vdW": 2.11, "RPBE": 4.13, "range": "2.02 eV, 74% of their mean size (0.42 eV without RPBE)", "signs": "agree"}, "clean": {"rev-vdW-DF2": 0.35, "r²SCAN+rVV10": 0.29, "optB88-vdW": 0.33, "RPBE": 1.38}}, "rise_of_the_top_from_the_clean_face_eV": {"rev-vdW-DF2": 1.85, "r²SCAN+rVV10": 2.24, "optB88-vdW": 1.78, "RPBE": 2.74, "range": "0.96 eV, 45% of their mean size (0.46 eV without RPBE)", "signs": "agree"}, "rates": {"about": "By transition-state theory, at kT/h over the highest in free energy of the top and the two sides, with no tunnelling, diffusion or count of equivalent paths. Where two fragments meet, a constant is per site, and is to be multiplied by both coverages. The adsorbate's atoms vibrate harmonically on a rigid slab, with imaginary modes and those under 50 cm⁻¹ raised to that, which understates the entropy of what is loosely bound. They leave out the layer's own vibrations and the entropy of its arrangements. The products apart have no energy here, so no rise to them is counted.", "°C": [200, 300, 400], "forward": {"rev-vdW-DF2_zero_point_change_to_the_top_eV": -0.03, "rev-vdW-DF2_prefactor_over_the_top_at_300_°C_per_s": "5.1e+11", "log10_rate_constant_per_s": {"rev-vdW-DF2": [-15.1, -10.4, -7.1], "r²SCAN+rVV10": [-18.8, -13.4, -9.7], "optB88-vdW": [-15.7, -10.9, -7.5], "RPBE": [-30.1, -22.8, -17.6], "range": [15.0, 12.4, 10.5], "range_without_RPBE": [3.7, 3.0, 2.6]}}, "from_the_gas": {"about": "Of an ideal gas that is trapped at every collision, and then either leaves or takes this step, on 15 sites a nm². It assumes a free way to where the path begins, which may be a ready hole in the layer, so the real chance may be orders of magnitude lower.", "collisions_per_site_and_s_at_10_Pa": [6200.0, 5600.0, 5200.0], "log10_chance_per_collision_if_the_way_in_is_free": {"rev-vdW-DF2": [-27.9, -23.6, -20.5], "r²SCAN+rVV10": [-31.3, -26.4, -23.0], "optB88-vdW": [-26.9, -22.8, -19.8], "RPBE": [-48.3, -40.5, -34.9], "range": [21.4, 17.7, 15.1], "range_without_RPBE": [4.4, 3.6, 3.2]}}}, "in_rev-vdW-DF2": {"apart": {"SiCl4*": "it lies clear of the slab", "Cl*": "Cl to 1 Si"}, "along_the_path": {"before": {"eV_against_the_top_on_the_structures_mesh": -1.65, "parting_Si2–Cl4_Å": 2.03, "bonded": "it lies clear of the slab"}, "top": {"eV_against_the_top_on_the_structures_mesh": 0.0, "parting_Si2–Cl4_Å": 2.37, "bonded": "Si to 1 Si; Cl to 1 Ir"}, "after": {"eV_against_the_top_on_the_structures_mesh": -0.79, "parting_Si2–Cl4_Å": 3.72, "bonded": "Si to 1 Si; Cl to 2 Ir"}}, "at_the_top": {"bonds_to_the_slab_Å": {"Si2–Si(s)": [2.82], "Cl4–Ir(s)": [2.53]}, "own_bonds_Å": {"Cl1–Si2": 2.06, "Si2–Cl3": 2.09, "Si2–Cl4": 2.37, "Si2–Cl5": 2.1}, "bader_charge_e": -0.22, "bader_charges_e": {"Cl1": -0.69, "Si2": 2.35, "Cl3": -0.7, "Cl4": -0.5, "Cl5": -0.68}, "work_function_eV": {"the_layer_alone": 5.96, "with_it": 6.21}, "wavenumbers_cm-1": "98i 39 59 65 94 99 140 157 187 195 230 248 422 476 523", "to_the_nearest_spectators_Å": ["Cl1–Cl(l) 3.05", "Si2–Cl(l) 3.23", "Cl5–Cl(l) 3.30"], "structure_Å": "Cl1 0.00 0.00 3.78; Si2 -1.76 -0.72 2.98; Cl3 -2.37 -2.02 4.49; Cl4 -1.10 -2.61 1.70; Cl5 -3.20 0.78 3.21; Si(s) -1.72 0.05 0.27; Ir(s) -1.69 -2.18 -0.72; Cl(l) 1.15 0.20 0.96; Cl(l) -4.43 -2.21 1.94; Cl(l) -3.37 3.28 1.06"}}, "notes": ["In RPBE the reactant lies above the free molecule at this structure, so barriers and rates from that state mean little there."], "run_times": ["a search for a fragment's layers with the learned potential PET-MAD (120 atoms): 4,595 s on 16 vCPUs (AMD EPYC).", "anneals by molecular dynamics, and relaxations with a learned potential, and not DFT (108 atoms): 112 s on one shared H100.", "relaxations with a learned potential, and not DFT (108 atoms): 1 s on one shared H100.", "rev-vdW-DF2 relaxation of a slab in our DFT code, 5 runs (108 atoms): 113 to 266 s each on 16 vCPUs (AMD EPYC, Intel Xeon).", "rev-vdW-DF2 single point on a slab in our DFT code, with a search for lower electronic states, 4 runs (108 to 113 atoms): 77 to 425 s each on 16 vCPUs (AMD EPYC, Intel Xeon).", "a search for a fragment's poses with the learned potential PET-MAD (101 atoms): 431 s on 16 vCPUs (AMD EPYC).", "a search for a step's saddles with the learned potential PET-MAD, 2 runs (101 to 113 atoms): 592 to 1,531 s each on 16 vCPUs (AMD EPYC, Intel Xeon).", "a search for a fragment's poses among spectators with the learned potential PET-MAD (113 atoms): 449 s on 16 vCPUs (Intel Xeon).", "rev-vdW-DF2 search for a saddle and its ends in our DFT code, with the learned potential PET-MAD choosing the steps (113 atoms): 1,952 s on 16 vCPUs (Intel Xeon).", "r²SCAN+rVV10 single point on a slab in our DFT code, with a search for lower electronic states, 2 runs (108 to 113 atoms): 228 to 238 s each on 16 vCPUs (Intel Xeon).", "optB88-vdW single point on a slab in our DFT code, with a search for lower electronic states, 2 runs (108 to 113 atoms): 65 to 85 s each on 16 vCPUs (Intel Xeon).", "RPBE single point on a slab in our DFT code, with a search for lower electronic states, 2 runs (108 to 113 atoms): 24 to 28 s each on 16 vCPUs (AMD EPYC).", "rev-vdW-DF2 force constants of an adsorbate by finite differences in our DFT code (113 atoms): 518 s on 16 vCPUs (AMD EPYC)."]}